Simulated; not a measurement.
{"formula": "Cs2NpPu2S6", "space_group": "C2/m", "property": "electric field gradients and quadrupole couplings", "method": {"name": "r²SCAN+rVV10", "program": "dft", "known_error": "In our tests on 74 crystals, none a known magnet or with a U, 83 quadrupole couplings lay typically 10% from the measured ones, but small ones can be far off, and in four salts with nearly degenerate d orbitals Fe's Mössbauer splittings were mostly 1.6 to 3 times too large."}, "notes": ["The gradients are for atoms at rest. Vzz is the tensor's principal value of largest size. A coupling is the size of eQVzz/h, for the isotope's tabulated quadrupole moment Q (Stone, IAEA, INDC(NDS)-0833, 2021). A site's number counts its element's sites in the structure's order.", "Spin–orbit coupling is left out, which can move the gradients at and beside Np and Pu. In our tests it moved some heavy elements' by next to nothing, and Bi's in Bi₂Se₃ by over half.", "The gradients are those of the magnetic state, whose order, uneven filling of the orbitals or slight distortion can give a site a gradient or an asymmetry that the structure's symmetry forbids. Where it makes a site's atoms differ, the largest is given. An NQR line leaves out the hyperfine field of that order, which would split it.", "The remaining notes are on the crystal's structure and ground state.", "A partly filled 5f shell has several states in r²SCAN, and a calculation can end in one that is up to 0.1 eV per atom above the lowest, with another gap and another ranking of the magnetic orders.", "The ground state's moments on neptunium and plutonium are the spins alone, without the orbital moments that spin–orbit coupling brings. The real moments on neptunium and plutonium, and their order, may be quite different, or they may vanish.", "r²SCAN puts the filled 5f levels of neptunium and plutonium too high and the empty ones too low, so the real gap may be much wider than r²SCAN's.", "r²SCAN+rVV10 can choose the wrong magnetic order, or give one to a crystal that really has none."], "caution": "Some of these results are doubtful; see the notes after them.", "structure": {"cell": {"a": 7.072, "b": 12.322, "c": 8.461, "beta": 106.48}, "sites": [["Cs", "4g", 0, 0.1687, 0], ["Np", "2c", 0, 0, 0.5], ["Pu", "4h", 0, 0.3341, 0.5], ["S", "4i", 0.2644, 0, 0.3213], ["S", "8j", 0.2217, 0.163, 0.6776]], "relaxed_in": "r²SCAN+rVV10", "starting_structure": "a calculated one from the Alexandria database"}, "values": {"sites": {"Cs": {"Vzz_1e21_V_per_m2": -12.4, "asymmetry": 0.06, "isotope": "133Cs", "quadrupole_coupling_size_MHz": 1.03, "highest_NQR_line_MHz": 0.22}, "Np": {"Vzz_1e21_V_per_m2": null}, "Pu": {"Vzz_1e21_V_per_m2": null}, "S1": {"Vzz_1e21_V_per_m2": -0.32, "asymmetry": 0.72, "Vzz_axis": "along a", "isotope": "33S", "quadrupole_coupling_size_MHz": 0.544, "highest_NQR_line_MHz": 0.295}, "S2": {"Vzz_1e21_V_per_m2": 0.54, "asymmetry": 0.91, "Vzz_axis": "at 72° to its shortest bond (to Np)", "isotope": "33S", "quadrupole_coupling_size_MHz": 0.911, "highest_NQR_line_MHz": 0.515}}}, "ground_state": {"method": "r²SCAN+rVV10", "program": "dft", "energy_above_hull_meV_per_atom": 0, "magnetic_order": "ferromagnetic", "kind_of_order_is_decided_in_this_method": false}, "notes_on_the_results": {"notes": ["In 10²¹ V/m², Vzz comes out as +22.1 (asymmetry 0.58) at Np and +20.3 (asymmetry 0.14) at Pu. That isn't given as a value, since the f shell may be partly filled, and this calculation can't be relied on for which of its orbitals are filled.", "By Löwdin's projections, S1's p orbital along the axis of Vzz holds 1.53 electrons, and the two across it 1.54 each on average; S2's p orbital along the axis of Vzz holds 1.54 electrons, and the two across it 1.53 each on average. These counts move charge from anions to cations, so they compare only between sites with like neighbours, and to about 0.03 electron. In our tests an imbalance of under 0.2 electron followed the gradient poorly.", "Where the asymmetry is near 1, Vzz's sign and axis say little.", "The remaining notes are on the crystal's structure and ground state.", "The magnetic order is undecided, since the runs disagree on how the lowest states rank.", "The magnetic order is in doubt, since the runs that ranked the orders may have filled the orbitals differently."]}, "run_times": {"this_property": ["r²SCAN+rVV10 single point with electric field gradients (11 atoms, 108 k-points, spin-polarised): 4.5 min on 16 vCPUs (Intel Xeon).", "r²SCAN+rVV10 single point (11 atoms, 108 k-points, spin-polarised): 2.8 min on 16 vCPUs (AMD EPYC).", "Together these used 1.9 vCPU-hours."]}}